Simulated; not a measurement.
{"formula": "Na3MoO3N", "space_group": "Pmn2_1", "property": "Seebeck coefficient against doping and temperature", "of": {"carriers": "holes"}, "method": {"name": "Boltzmann equation at a constant relaxation time, on r²SCAN's bands with spin–orbit coupling", "program": "The DFT code and BoltzTraP2 26.3.1", "known_error": "In our only tests with gaps over 1 eV in r²SCAN, on three oxides and TiCoSb, whose gaps reach 2.2 eV, it fell short of all 14 measured coefficients, typically by a third."}, "notes": ["BoltzTraP2 interpolated the bands from 123 k-points that symmetry leaves distinct, and misses further points near the edges by about 1 meV.", "Each mass is that of one parabolic band with as many holes and the same conductivity or Seebeck coefficient.", "The values without an axis are for grains of all orientations side by side.", "While one sign of carrier conducts, the coefficient depends on how the relaxation time changes with energy, and not on its length. The second set of values has scattering in proportion to the density of states, which in doped crystals missed measurements by more, nearly always falling short, and sometimes had the wrong sign.", "Doping only moves the Fermi level in the static crystal's bands, which is crude at 10²¹ per cm³. Phonon drag and polarons are left out, and whether the crystal can be so doped or so heated isn't calculated.", "The remaining notes are on the crystal's structure and ground state.", "In a wide-gap oxide of Ti, V, Nb, Ta, Mo or W, the gap in r²SCAN is typically 0 to 15% below the measured edge of absorption, by our tests."], "caution": "Some of these results are doubtful; see the notes after them.", "values": {"net_doping_per_cm3": [1e+18, 1e+19, 1e+20, 1e+21], "seebeck_coefficient_microvolt_per_K": {"300 K": [824, 625, 428, 236], "600 K": [883, 685, 486, 288], "900 K": [898, 699, 501, 301]}, "seebeck_coefficient_with_scattering_by_density_of_states_microvolt_per_K": {"300 K": [764, 565, 369, 188], "600 K": [870, 672, 474, 280], "900 K": [904, 706, 508, 310]}, "seebeck_coefficient_by_axis_microvolt_per_K": {"a": {"300 K": [785, 587, 389, 194], "600 K": [837, 639, 440, 241], "900 K": [858, 660, 461, 261]}, "b": {"300 K": [818, 619, 421, 228], "600 K": [869, 671, 472, 273], "900 K": [885, 687, 488, 288]}, "c": {"300 K": [847, 648, 451, 259], "600 K": [901, 703, 504, 305], "900 K": [910, 712, 513, 313]}}, "conductivity_over_relaxation_time_1e18_per_ohm_m_s": {"300 K": [0.0027, 0.027, 0.26, 2.5], "600 K": [0.002, 0.02, 0.2, 2.0], "900 K": [0.0017, 0.017, 0.17, 1.6]}, "conductivity_over_relaxation_time_by_axis_1e18_per_ohm_m_s": {"a": {"300 K": [0.0024, 0.024, 0.23, 2.1], "600 K": [0.0013, 0.013, 0.13, 1.2], "900 K": [0.00085, 0.0085, 0.085, 0.81]}, "b": {"300 K": [0.0013, 0.013, 0.13, 1.2], "600 K": [0.00093, 0.0093, 0.093, 0.9], "900 K": [0.00072, 0.0072, 0.072, 0.7]}, "c": {"300 K": [0.0043, 0.043, 0.43, 4.2], "600 K": [0.0039, 0.039, 0.39, 3.9], "900 K": [0.0035, 0.035, 0.35, 3.4]}}, "fermi_level_below_the_valence_band_top_eV": {"300 K": [-0.19, -0.13, -0.07, 0.0], "600 K": [-0.43, -0.31, -0.19, -0.07], "900 K": [-0.68, -0.51, -0.33, -0.14]}, "conductivity_mass_in_electron_masses": {"300 K": [11, 11, 11, 11], "600 K": [14, 14, 14, 14], "900 K": [17, 17, 17, 17]}, "seebeck_mass_in_electron_masses": {"300 K": [13, 13, 13, 13], "600 K": [10, 10, 10, 9.9], "900 K": [7.6, 7.6, 7.6, 7.4]}, "highest_power_factor_over_relaxation_time_1e10_W_per_m_K2_s": {"300 K": 14, "600 K": 16, "900 K": 15}, "doping_at_that_power_factor_per_cm3": {"300 K": 1e+21, "600 K": 1e+21, "900 K": 1e+21}, "seebeck_coefficient_at_that_power_factor_microvolt_per_K": {"300 K": 236, "600 K": 288, "900 K": 301}, "gap_of_these_bands_eV": 4.16}, "structure": {"cell": {"a": 7.281, "b": 6.204, "c": 5.554}, "sites": [["Na", "2a", 0, 0.1697, 0], ["Na", "4b", 0.2433, 0.329, 0.4977], ["Mo", "2a", 0, 0.8282, 0.4869], ["O", "2a", 0, 0.1101, 0.585], ["O", "4b", 0.208, 0.6875, 0.5868], ["N", "2a", 0, 0.8251, 0.1758]], "relaxed_in": "r²SCAN", "starting_structure": "a measured one from the Crystallography Open Database"}, "ground_state": {"method": "r²SCAN", "program": "dft", "energy_above_hull_meV_per_atom": 0, "magnetic_order": "none"}, "notes_on_the_results": {"notes": ["The holes are so heavy that they may hop rather than move in bands, which the calculation assumes.", "The bands have a gap of 4.16 eV, against a gap of 4.16 eV without spin–orbit coupling.", "Within 0.3 eV of their top, the valence bands have maxima at a point near k = (0, 0.5, 0.31) (2 valleys), at the zone-boundary point k = (0, 0, 0.5) (one valley, 0.03 eV lower) and at the zone-boundary point k = (0, 0.5, 0.5) (one valley, 0.10 eV lower). Here k is in the reciprocal axes of the conventional cell. Valleys with a barrier of under 15 meV between them count as one.", "The highest power factor is sought among the dopings of 10¹⁷ to 10²¹ per cm³ that give the coefficient the carriers' own sign, and leave the Fermi level within 0.5 eV of the gap. At 300, 600 and 900 K it is still rising at one of those limits."]}, "run_times": {"this_property": ["r²SCAN+SOC single point with band energies, 2 runs (16 atoms, 36 k-points): 19 s (bands at 39 k-points) and 42 s (bands at 116 k-points) on 16 vCPUs (AMD EPYC).", "BoltzTraP2, band interpolation and Boltzmann transport (16 atoms, 28 bands, 123 irreducible k-points): 12 s on 4 vCPUs (AMD EPYC).", "BoltzTraP2, band interpolation and search for valleys (16 atoms, 28 bands, 123 irreducible k-points): 4 s on 4 vCPUs (AMD EPYC).", "Together these used 17 vCPU-minutes."]}}